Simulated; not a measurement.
{"formula": "LaIr2Al10", "space_group": "Cmcm", "property": "optical response and colour of a metal", "method": {"name": "r²SCAN", "program": "dft", "known_error": "In our tests on 21 metals, its reflectance near 633 nm missed the measured one by 4 percentage points in the median, but by 19 to 28 in copper, TiN and AuAl₂, and in an earlier test by 38 in VN."}, "notes": ["The spectrum is that of independent particles, without local fields or spin–orbit coupling. The free electrons' damping isn't calculated, but taken as 0.1 eV. The transitions between bands are smeared by 0.1 eV, and their lifetimes, which would smooth peaks and dips, are left out.", "A reflectance is a flat surface's at normal incidence, and the colour is that of its mirror reflection in daylight. They and ε are means over polarisations. The film is free-standing and has that mean ε, and the sunlight is AM1.5G. The sphere is far smaller than the wavelength, and a value for a range is a mean over photon energy.", "r²SCAN misplaces the f levels of La, so the transitions from or to them are unreliable.", "The lowest plasmon is taken as the first energy at which ε₁ rises through zero with an ε₂ under 2, or under 5 if that zero is sharp. The strongest peak of energy loss can lie far higher. Over 8 eV ε₁ often grazes zero, so the plasmon can be many eV wide, and another zero could have counted. Its energy hasn't been tested against measurement."], "values": {"unscreened_plasma_energy_of_free_electrons_eV": 2.67, "least_unscreened_plasma_energy_over_polarisations_eV": 2.49, "polarisation_of_plasmon_and_onset": "along c", "lowest_plasmon_eV": 16.4, "interband_onset_eV": null, "reflectance_percent": {"450 nm": 59, "550 nm": 62, "633 nm": 59, "650 nm": 59}, "permittivity_at_633_nm": {"ε1": 5.1, "ε2": 33}, "interband_ε2": {"0.5 eV": 58, "0.75 eV": 46, "1 eV": 40, "1.25 eV": 36, "1.5 eV": 34, "2 eV": 33, "3 eV": 19, "5 eV": 10}, "colour_CIELAB": {"L*": 82, "a*": -2, "b*": 2, "C*": 2}, "sunlight_absorbed_by_an_opaque_piece_percent": 40, "daylight_through_a_10_nm_film_percent": 14, "width_of_hyperbolic_range_eV": 0.0, "absorption_of_a_small_sphere_in_water_um2_per_um3": {"400 to 700 nm": 11, "700 to 1350 nm": 3.6}, "mean_interband_ε2_from_800_to_2500_nm": 41}, "structure": {"cell": {"a": 9.056, "b": 10.329, "c": 9.162}, "sites": [["La", "4c", 0, 0.1246, 0.25], ["Ir", "8d", 0.25, 0.25, 0], ["Al", "8e", 0.2226, 0, 0], ["Al", "8f", 0, 0.1602, 0.6041], ["Al", "8f", 0, 0.3803, 0.054], ["Al", "8g", 0.1456, 0.628, 0.25], ["Al", "8g", 0.2294, 0.3691, 0.25]], "relaxed_in": "r²SCAN", "starting_structure": "a guess, made by putting other elements into another crystal's structure, and relaxing or resizing it with learned potentials"}, "ground_state": {"method": "r²SCAN", "program": "dft", "energy_above_hull_meV_per_atom": 0, "magnetic_order": "none"}, "notes_on_the_results": {"notes": ["The free electrons' plasma energy is 2.67 eV (2.6 along a, 2.5 along b and 2.9 along c). The plasmon is given for light polarised along c, where the crystal conducts best. That polarisation's ε₁ first rises through zero at 0.55 eV, but with an ε₂ of 57 that is too damped to count as a plasmon. The lowest zero that is sharp, or has little loss, is the plasmon at 16.40 eV.", "For light polarised along c, the ε₂ of the transitions between bands is already over 1 at 0.3 eV, the lowest energy that is looked at, so no onset is given. A clear window, in which it stays under 1 just above the plasmon, is looked for only where the plasmon lies under 5 eV.", "At 633 nm, depending on the polarisation, it reflects 58% along a, 60% along b and 61% along c, a contrast of 3 points.", "The absorption of a small sphere of it in water has no strong, clear peak between 0.5 and 5 eV, but rises to 53 μm² per μm³ by 5 eV. The sphere's plasmon needs ε₁ near −3.5 and a small ε₂.", "From 0.46 eV to 0.55 eV, ε₁ is negative for one polarisation and positive for another. But to count as hyperbolic it has to be larger in size than ε₂ in both, and no such range is 0.05 eV wide. Within that stretch it comes nearest at 0.51 eV, where ε is 1.5 + 61i along a, 4.2 + 65i along b and −3.5 + 61i along c."]}, "run_times": {"this_property": ["r²SCAN single point with independent-particle optics (26 atoms, 150 k-points, 75-point k-mesh for the optics, 248 bands, k·p interpolation between the k-points): 73 s on 16 vCPUs (AMD EPYC)."]}}